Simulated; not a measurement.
{"formula": "Np2Rh2In", "space_group": "P4/mbm", "property": "Bader charges", "method": {"name": "r²SCAN, with Bader's analysis of the density", "program": "our DFT code", "known_error": "In our tests on over 100 crystals, our DFT code's and VASP's mean charges of an element differed by 0.01 e in the median, and by about 0.3 e at most, in perchlorates, where our DFT code's match a calculation with all the electrons."}, "notes": ["Sites are numbered by element in the order of the structure's list, and are given only where an element's atoms differ by 0.05 e or more.", "A range is over the atoms of one site, which the magnetic order or its distortion makes unlike.", "A Bader charge is not an oxidation state: in a salt it's usually smaller, and in an alloy it also counts how the atoms share the space.", "Our own script averages the atoms' charges, and gives any maximum of the density on a bond between two like atoms of a non-metal or metalloid to those atoms.", "Electrons between the atoms, as in an electride, count as an atom's unless the density has a maximum there.", "The values leave out spin–orbit coupling.", "The remaining notes are on the crystal's structure and ground state.", "A partly filled 5f shell has several states in r²SCAN, and a calculation can end in one that is up to 0.1 eV per atom above the lowest, with another gap and another ranking of the magnetic orders. In our tests, r²SCAN's volumes for metals with moments on uranium, plutonium or americium ran from 6% too small to 15% too large.", "The ground state's moments on neptunium are the spins alone, without the orbital moments that spin–orbit coupling brings. The real moments on neptunium, and their order, may be quite different, and in many such metals they vanish.", "DFT can miss strong correlation in the 5f bands of neptunium, so the real states at the Fermi level may be quite different.", "r²SCAN can give a metal moments that are too large, or that the real one lacks, and can choose the wrong order."], "caution": "The crystal's structure or ground state is in some doubt; see the notes after the results.", "structure": {"cell": {"a": 7.533, "c": 3.774}, "sites": [["Np", "4g", 0.167, 0.667, 0], ["Rh", "4h", 0.3627, 0.8627, 0.5], ["In", "2b", 0, 0, 0.5]], "relaxed_in": "r²SCAN", "starting_structure": "a calculated one from the Materials Project"}, "values": {"mean_charges_e": {"Np": 1.28, "Rh": -1.18, "In": -0.2}, "charges_of_unlike_sites_e": {"In": {"from": -0.3, "to": -0.1}}, "mean_basin_volumes_Å3": {"Np": 20.8, "Rh": 21.2, "In": 23.2}}, "ground_state": {"method": "r²SCAN", "program": "our DFT code", "energy_above_hull_meV_per_atom": 0, "magnetic_order": "antiferromagnetic"}, "notes_on_the_results": {"notes": ["The remaining notes are on the crystal's structure and ground state.", "In its magnetic order, a distortion shifts atoms by up to 0.07 Å, which is averaged out in the structure that is given."]}, "run_times": {"this_property": ["Our DFT code, r²SCAN single point with Bader charges (20 atoms, 256 k-points, spin-polarised): 1.7 min on 16 vCPUs (AMD EPYC)."]}}